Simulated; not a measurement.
{"formula": "Sc3Ag8", "space_group": "C2/m", "property": "optical response and colour of a metal", "method": {"name": "r²SCAN", "program": "dft", "known_error": "In our tests on 21 metals, its reflectance near 633 nm missed the measured one by 4 percentage points in the median, but by 19 to 28 in copper, TiN and AuAl₂, and in an earlier test by 38 in VN."}, "notes": ["The spectrum is that of independent particles, without local fields or spin–orbit coupling. The free electrons' damping isn't calculated, but taken as 0.1 eV. The transitions between bands are smeared by 0.1 eV, and their lifetimes, which would smooth peaks and dips, are left out.", "A reflectance is a flat surface's at normal incidence, and the colour is that of its mirror reflection in daylight. They and ε are means over polarisations. The film is free-standing and has that mean ε, and the sunlight is AM1.5G. The sphere is far smaller than the wavelength, and a value for a range is a mean over photon energy.", "r²SCAN puts the filled d bands of Ag too high, so any transitions from them begin too low, in a true metal by some tenths of an eV.", "The lowest plasmon is taken as the first energy at which ε₁ rises through zero with an ε₂ under 2, or under 5 if that zero is sharp. The strongest peak of energy loss can lie far higher. Over 8 eV ε₁ often grazes zero, so the plasmon can be many eV wide, and another zero could have counted. Its energy hasn't been tested against measurement."], "structure": {"cell": {"a": 9.362, "b": 4.051, "c": 10.893, "beta": 104.49}, "sites": [["Sc", "2a", 0, 0, 0], ["Sc", "4i", 0.1033, 0, 0.6428], ["Ag", "4i", 0.1706, 0, 0.2721], ["Ag", "4i", 0.2749, 0, 0.9084], ["Ag", "4i", 0.3674, 0, 0.544], ["Ag", "4i", 0.4493, 0, 0.1778]], "relaxed_in": "r²SCAN", "starting_structure": "a calculated one from the Alexandria database"}, "values": {"unscreened_plasma_energy_of_free_electrons_eV": 3.65, "least_unscreened_plasma_energy_over_polarisations_eV": 2.54, "polarisation_of_plasmon_and_onset": "in the direction in which the crystal conducts best", "lowest_plasmon_eV": 9.71, "interband_onset_eV": null, "reflectance_percent": {"450 nm": 45, "550 nm": 51, "633 nm": 55, "650 nm": 56}, "permittivity_at_633_nm": {"ε1": -2.5, "ε2": 15}, "interband_ε2": {"0.5 eV": 53, "0.75 eV": 49, "1 eV": 35, "1.25 eV": 24, "1.5 eV": 20, "2 eV": 15, "3 eV": 10, "5 eV": 6.1}, "plasmonic_quality_−ε1/ε2_at_633_nm": 0.17, "colour_CIELAB": {"L*": 77, "a*": 1, "b*": 6, "C*": 7}, "sunlight_absorbed_by_an_opaque_piece_percent": 42, "daylight_through_a_10_nm_film_percent": 32, "width_of_hyperbolic_range_eV": 0.0, "absorption_of_a_small_sphere_in_water_um2_per_um3": {"400 to 700 nm": 21, "700 to 1350 nm": 5.7}, "mean_interband_ε2_from_800_to_2500_nm": 35}, "ground_state": {"method": "r²SCAN", "program": "dft", "energy_above_hull_meV_per_atom": 48, "magnetic_order": "none"}, "notes_on_the_results": {"notes": ["The free electrons' plasma energy is 3.65 eV (4.3 along b, 3.9 along c and 2.5 perpendicular to the bc plane). The plasmon is given for light polarised in the direction in which the crystal conducts best. That polarisation's ε₁ first rises through zero at 3.00 eV, but with an ε₂ of 8.4 that is too damped to count as a plasmon. The lowest zero that is sharp, or has little loss, is the plasmon at 9.71 eV.", "For light polarised in the direction in which the crystal conducts best, the ε₂ of the transitions between bands is already over 1 at 0.3 eV, the lowest energy that is looked at, so no onset is given. A clear window, in which it stays under 1 just above the plasmon, is looked for only where the plasmon lies under 5 eV.", "At 633 nm, by axis, ε is −6.2 + 13i along b, −6.1 + 14i at 11° from c and 4.7 + 19i at 25° from a. Depending on the polarisation, the reflectance runs from 49 to 58%, a contrast of 9 points.", "The absorption of a small sphere of it in water has no strong, clear peak between 0.5 and 5 eV, but rises to 77 μm² per μm³ by 5 eV. The sphere's plasmon needs ε₁ near −3.5 and a small ε₂.", "From 1.09 eV to 2.92 eV, ε₁ is negative for one polarisation and positive for another, and that is the widest of several such stretches. But to count as hyperbolic it has to be larger in size than ε₂ in both, and no such range is 0.05 eV wide. Within that stretch it comes nearest at 1.84 eV, where ε is −7.4 + 14i along b and 5.2 + 18i nearly perpendicular to the bc plane."]}, "run_times": {"this_property": ["r²SCAN single point with independent-particle optics (11 atoms, 384 k-points, 192-point k-mesh for the optics, 168 bands, k·p interpolation between the k-points): 36 s on 16 vCPUs (AMD EPYC)."]}}